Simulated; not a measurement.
{"formula": "CrP4O12", "space_group": "P2_1", "property": "magnetic ground state among collinear orders", "method": {"name": "r²SCAN+U (U = 1 eV on Cr)", "program": "dft", "known_error": "On oxides and halides with a U in our tests, it told rightly whether a magnet has a net moment or is an antiferromagnet in 158 of 184, missed measured ordered moments by 0.3 μB on average, and gave an order to 10 of 11 that really have none. Its competing phases and elements may have used any of our builds. Put on one zero, their energies agreed within 0.13 meV per atom in nine of ten, but about one magnetic run in fifty ended in another state."}, "notes": ["The moments are spins alone, and a site's is that within a sphere whose radius is about 0.4 of its atom's shortest bond.", "A label such as O1 counts that element's sites, in the structure's order."], "caution": "Some of these results are doubtful; see the notes after them.", "structure": {"cell": {"a": 5.076, "b": 13.355, "c": 7.351, "beta": 101.32}, "sites": [["Cr", "2a", 0.0027, -0.0011, 0.0082], ["P", "2a", 0.2826, 0.5918, 0.364], ["P", "2a", 0.3788, 0.9476, 0.4013], ["P", "2a", 0.472, 0.363, 0.9313], ["P", "2a", 0.4756, 0.1359, 0.9434], ["O", "2a", 0.1308, 0.6819, 0.3876], ["O", "2a", 0.126, 0.5081, 0.2442], ["O", "2a", 0.1433, 0.9924, 0.2629], ["O", "2a", 0.1981, 0.378, 0.9765], ["O", "2a", 0.2055, 0.1213, 0.9932], ["O", "2a", 0.2956, 0.5791, 0.942], ["O", "2a", 0.3268, 0.8971, 0.5653], ["O", "2a", 0.3036, 0.923, 0.9592], ["O", "2a", 0.419, 0.5415, 0.553], ["O", "2a", 0.448, 0.7501, 0.0317], ["O", "2a", 0.4541, 0.378, 0.7165], ["O", "2a", 0.4595, 0.1143, 0.7303]], "relaxed_in": "r²SCAN+U (U = 1 eV on Cr)", "starting_structure": "a calculated one from the Materials Project"}, "values": {"magnetic_order": "ferromagnetic", "kind_of_order_is_decided_in_this_method": false, "net_moment_μB_per_formula_unit": 2.0, "magnetisation_T": 0.095, "site_moments_μB": {"Cr": 1.85, "O1": -0.07, "O2": -0.09, "O3": -0.05, "O7": -0.03}, "list_of_orders": [{"order": "parallel spins", "energy_meV_per_magnetic_atom": 0}, {"order": "spins opposed in none of the Cr–Cr pairs at 5.08 Å, half at 6.68 Å and none at 7.35 Å", "energy_meV_per_magnetic_atom": 0.1}, {"order": "spins opposed in none of the Cr–Cr pairs at 5.08 Å, all at 6.68 Å and none at 7.35 Å", "energy_meV_per_magnetic_atom": 0.3}, {"order": "spins opposed in all of the Cr–Cr pairs at 5.08 Å, all at 6.68 Å and all at 7.35 Å", "energy_meV_per_magnetic_atom": 0.3}]}, "ground_state": {"method": "r²SCAN+U", "program": "dft", "energy_above_hull_meV_per_atom": 65}, "notes_on_the_results": {"notes": ["By their coarse meshes of k-points, the list's energies can be several meV off.", "The lowest orders that were compared lie within 1 meV per magnetic atom of each other, so in this method the crystal would order only below about 10 K, if at all, unless other pairs of spins couple more strongly.", "The magnetic order is undecided, since the lowest states are too close to rank with confidence. One of them has opposed spins and no net moment, and the values are for another.", "This is the lowest state found from 13 collinear starts. The list's distances and energies, per Cr, are from rougher runs with fewer k-points, on the structure relaxed from parallel spins. With the full k-points, and relaxed only where that promised a gain, the best other state of short period (spins opposed in none of the pairs at 5.08 Å, all at 6.68 Å and none at 7.35 Å) lies 0.3 meV per Cr higher. An order that turns over less often, as with two layers up and two down, or unevenly, as with one spin in four, lies closer to parallel spins, at +0.1 meV per Cr with the full k-points, but isn't counted as the best other state. In the rougher runs, an opposed order at +0.7 meV per Cr has a gap in r²SCAN+U that is 0.07 eV wider than parallel spins'. The list leaves out further states, from +0.3 up.", "The electrons with a U may settle in several states, and this is the lowest that a search found in this cell.", "In our tests on oxides of tetravalent or pentavalent Cr, so narrow a gap in r²SCAN with a U was typically a quarter of HSE06's. So it may be several times too narrow, though the only one that we could set against measurement was too wide."]}}